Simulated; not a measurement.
{"material": "amorphous Al₃₈Zr₂₄Ta₂₁Nb₁₇ oxide", "nominal_atomic_percent": {"Al": 12.67, "Nb": 5.67, "O": 66.67, "Ta": 7.0, "Zr": 8.0}, "how_its_cells_were_made": "The learned potential PET-MAD-S 1.6 cooled 6 melts of about 100 atoms (starting temperature 2800 to 4100 K) at 62 to 90 K/ps, with its pressure corrected to DFT's, to 45% of their starting temperature, and then to 300 K in a few ps. VASP, in r²SCAN+rVV10 without spin, then relaxed each glass's atoms and volume at 0 K. Springs kept the hot anions from pairing. So fast a quench leaves more disorder than a real glass has, and the composition may really crystallise or unmix.", "cell": "Number 1 of 6. One cell's values scatter about the glass's.", "atoms_in_the_cell": {"Al": 13, "Nb": 6, "O": 68, "Ta": 7, "Zr": 8}, "structure": {"method": "A learned potential's quench, last relaxed in r²SCAN+rVV10 by our DFT code.", "cubic_cell_side_angstrom": 10.822, "positions_angstrom": {"Al": [[4.17, 8.28, 1.31], [2.84, 0.53, 6.7], [0.94, 4.76, 10.27], [0.52, 5.07, 4.78], [7.71, 9.56, 9.08], [5.11, 1.25, 4.78], [1.48, 9.8, 2.12], [2.36, 8.23, 6.49], [8.38, 1.04, 10.47], [3.86, 4.87, 0.97], [4.97, 7.98, 9.08], [2.07, 5.43, 7.85], [6.52, 3.2, 6.94]], "Nb": [[5.63, 9.4, 6.1], [8.22, 6.18, 5.49], [8.31, 0.41, 6.59], [0.94, 1.74, 0.35], [10.64, 7.57, 10.05], [7.32, 6.37, 8.47]], "O": [[5.26, 6.35, 8.48], [10.14, 2.0, 4.26], [1.94, 2.61, 1.88], [6.34, 7.31, 6.46], [3.93, 7.95, 5.62], [9.39, 8.99, 9.43], [6.77, 4.32, 1.36], [0.09, 3.22, 10.52], [8.93, 6.59, 9.79], [8.08, 1.26, 1.48], [4.75, 9.11, 7.8], [4.48, 5.27, 4.88], [4.38, 3.77, 2.27], [10.75, 1.38, 2.04], [2.4, 0.35, 2.81], [7.45, 2.91, 3.74], [10.36, 0.04, 7.08], [1.44, 0.7, 5.26], [9.42, 3.95, 2.01], [1.53, 10.55, 0.52], [8.75, 6.75, 7.26], [1.38, 3.57, 4.29], [6.13, 8.76, 4.41], [1.0, 9.01, 9.23], [6.92, 5.86, 4.0], [5.44, 2.9, 5.5], [3.89, 8.45, 10.34], [7.99, 9.72, 2.53], [2.93, 6.96, 7.58], [5.47, 0.93, 3.07], [1.27, 0.94, 9.16], [2.83, 2.31, 6.86], [7.31, 9.65, 7.3], [3.47, 2.14, 4.14], [6.56, 0.34, 5.58], [2.15, 5.02, 0.7], [5.7, 2.86, 8.5], [7.98, 2.23, 6.69], [0.38, 9.77, 3.49], [2.0, 4.05, 8.97], [10.08, 0.63, 10.57], [8.64, 7.69, 4.52], [6.76, 8.06, 9.36], [3.72, 0.67, 8.42], [4.2, 10.79, 5.68], [10.68, 5.84, 0.51], [7.15, 10.51, 10.48], [5.83, 8.59, 1.82], [4.48, 4.13, 10.32], [9.61, 5.06, 5.1], [0.84, 6.21, 9.06], [0.39, 8.19, 0.92], [3.96, 6.51, 1.53], [7.16, 5.06, 9.82], [7.98, 2.68, 10.05], [8.62, 0.38, 8.65], [6.92, 4.95, 6.87], [8.12, 6.89, 1.74], [9.18, 10.34, 5.15], [1.54, 5.09, 6.2], [0.97, 6.14, 3.51], [0.76, 8.12, 5.71], [5.62, 1.82, 0.61], [3.0, 1.8, 10.67], [2.62, 8.48, 2.16], [3.81, 4.64, 7.27], [4.29, 10.5, 0.91], [1.96, 9.86, 6.93]], "Ta": [[4.64, 6.34, 6.51], [10.67, 10.55, 8.93], [1.19, 1.76, 3.61], [7.37, 8.11, 3.04], [6.28, 3.32, 10.52], [8.98, 2.35, 2.78], [0.27, 9.91, 5.35]], "Zr": [[3.6, 2.77, 8.78], [3.05, 10.44, 10.0], [1.6, 6.66, 1.82], [3.15, 3.71, 5.45], [6.37, 10.68, 1.54], [8.58, 5.35, 0.69], [5.97, 4.2, 3.48], [3.82, 1.64, 1.92]]}}, "density": {"method": "The volume that VASP's r²SCAN+rVV10 gave after the learned potential's quench.", "known_error": "It was 4% from the measured density (root mean square) in 45 oxide glasses and dense films.", "g_per_cm3": 5.23}, "thermal_conductivity": {"method": "Calculated by the harmonic theory of Allen and Feldman, in r²SCAN+rVV10 without spin, by our plane-wave PAW DFT code. That relaxed the cell's atoms again at its volume, to 0.003 eV/Å, and found its force constants by perturbation theory, at 500 eV and Γ. They were interpolated to 4×4×4 wavevectors, with the long-ranged forces of the Born charges. A mode's diffusivity sums its couplings to the others by the heat flux, and we gave that sum's delta function a Gaussian's standard deviation of 1.3 meV, which is four spacings of the lower half of the modes. The modes have Bose–Einstein statistics, and the structure is frozen at every temperature. Anharmonicity, the long free paths of sound waves, any electrons' heat and a film's interfaces are left out.", "known_error": "It usually reads low, and it failed its check on films. For about 55 bulk oxide glasses at room temperature, it gave a median 0.8 of the measured value, and 0.65 to 1.1 for eight in ten. About a quarter of those were measured as diffusivities, which we multiplied by our own heat capacities. For 19 oxide and nitride films the median was 0.8 too, but that range was 0.5 to 1.6, and it predicted the changes between one laboratory's films no better than assuming none. In–Zn and In–Ga–Zn oxides read 0.45 to 0.75, and no oxide of Hf or Zr could be checked. Other temperatures are nearly unchecked, and the cold values can be much lower still, as Si₃N₄'s was at 100 K.", "at_300_k_w_per_m_k": 0.841, "along_x_y_and_z_at_300_k_w_per_m_k": [0.799, 0.878, 0.845], "by_temperature_w_per_m_k": {"100 K": 0.376, "150 K": 0.543, "200 K": 0.672, "250 K": 0.769, "300 K": 0.841, "400 K": 0.935, "500 K": 0.989, "600 K": 1.02}}, "dielectric_response": {"method": "Perturbation theory in r²SCAN+rVV10 by our DFT code, on a shifted 2×2×2 mesh, with the ions' part from the harmonic modes at Γ. One soft mode can dominate that part in a cell.", "known_error": "These weren't themselves checked against measurements. In 356 oxide cells both constants were a median 2% above those of a method in VASP, whose static constant erred by about 25% against measured oxides. That one was 1.6 to 1.8 times too high for five of nine films with much La or Zr, and only 0.4 to 0.6 of the four highest measured constants, those of Nb₂O₅, SrTa₂O₆, LaLuO₃ and a bismuth borate.", "electronic_dielectric_constant": 3.95, "static_dielectric_constant": 15.2, "mean_born_charges_e": {"Al": 3.07, "Nb": 5.36, "O": -2.21, "Ta": 5.54, "Zr": 4.89}}, "run_times": ["r²SCAN+rVV10 relaxation, perturbation theory with a field and Allen–Feldman sums in our DFT code (102 atoms): 493 s on 16 vCPUs (AMD EPYC)."]}